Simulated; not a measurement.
{"formula": "AgCoO2", "space_group": "P6_3/mmc", "property": "phonon spectrum", "method": {"name": "harmonic phonons by finite displacements in r²SCAN+U", "program": "The DFT code for the forces and phonopy 4.13 for the interpolation, with our own scripts for the force constants and sums", "known_error": "In our tests of r²SCAN on insulators without moments, the highest optical frequency at Γ, without any longitudinal shift, was typically 1.3% from the measured one (91 crystals) and the entropy at 298 K 1.2% (62), with nine in ten within about 6 and 4%, but one soft polar mode was 30% too low."}, "notes": ["The force constants are from frozen waves at 8 distinct wavevectors, on a superlattice that is at least 11 Å across.", "The LO–TO splitting is from Born charges and ε∞ found by perturbation theory with r²SCAN+U.", "The optical frequencies at Γ are without the shift of the longitudinal modes.", "The sums over the modes are given whether or not the crystal survives to each temperature, and leave out anharmonicity and thermal expansion.", "An instability between the calculated wavevectors could be missed, as could a weak one to a uniform strain.", "The Debye temperature is that of a Debye spectrum with the same mean frequency, and can lie far from the usual one, which rests on the sound waves.", "The dispersion's lines are in the reciprocal axes of the conventional cell, and run from Γ up to the wave that doubles the primitive cell. A point with * is interpolated, which is least sure for the lowest branches, and can make a real mode imaginary. At ζ = 0 the longitudinal modes have their shift for that direction.", "The remaining notes are on the crystal's structure and ground state.", "r²SCAN+U puts Cu's and Ag's filled d levels too high, so such a compound's gap is typically 0.8 to 1.5 eV too narrow, and can close."], "structure": {"cell": {"a": 2.867, "c": 12.254}, "sites": [["Ag", "2c", "1/3", "2/3", 0.25], ["Co", "2a", 0, 0, 0], ["O", "4f", "1/3", "2/3", 0.0784]], "relaxed_in": "r²SCAN+U (U = 2.3 eV on Co)", "starting_structure": "a calculated one from the Materials Project"}, "values": {"has_imaginary_modes": false, "highest_frequency_cm-1": 711, "optical_frequencies_at_gamma_cm-1": [39, 39, 61, 61, 89, 89, 188, 219, 299, 506, 506, 515, 515, 585, 585, 594, 594, 658, 685, 686, 689], "highest_longitudinal_frequency_at_gamma_cm-1": 711, "frequencies_at_zone_boundary_cm-1": {"A": [22, 22, 22, 22, 79, 79, 79, 79, 105, 105, 279, 279, 510, 510, 510, 510, 589, 589, 589, 589, 668, 668, 704, 704], "M": [101, 102, 158, 158, 165, 167, 289, 290, 303, 306, 429, 431, 482, 494, 512, 534, 538, 546, 551, 557, 608, 614, 620, 651], "L": [102, 102, 158, 158, 167, 167, 290, 290, 304, 304, 430, 430, 487, 487, 524, 524, 544, 544, 552, 552, 607, 607, 641, 641]}, "dispersion_cm-1": {"(ζ, 0, 0)": {"ζ = 0": [0, 0, 0, 39, 39, 61, 61, 89, 93, 188, 219, 299, 506, 506, 515, 515, 585, 585, 594, 656, 658, 685, 686, 689], "ζ = 1/8*": [28, 54, 69, 83, 86, 97, 118, 137, 160, 192, 210, 294, 510, 511, 519, 520, 574, 583, 602, 641, 659, 666, 673, 684], "ζ = 1/4": [81, 84, 84, 124, 127, 170, 180, 189, 226, 279, 280, 289, 513, 518, 520, 527, 550, 560, 604, 608, 632, 649, 651, 670], "ζ = 3/8*": [96, 97, 135, 154, 157, 167, 254, 258, 275, 297, 381, 381, 501, 511, 515, 516, 543, 554, 569, 575, 618, 627, 631, 656], "ζ = 1/2": [101, 102, 158, 158, 165, 167, 289, 290, 303, 306, 429, 431, 482, 494, 512, 534, 538, 546, 551, 557, 608, 614, 620, 651]}, "(ζ, ζ, 0)": {"ζ = 0": [0, 0, 0, 39, 39, 61, 61, 89, 93, 188, 219, 299, 506, 506, 515, 515, 585, 585, 594, 656, 658, 685, 686, 689], "ζ = 1/6*": [92, 95, 99, 131, 135, 170, 215, 219, 239, 288, 307, 308, 507, 514, 528, 536, 545, 553, 602, 609, 615, 636, 640, 664], "ζ = 1/4": [119, 121, 146, 151, 154, 165, 281, 288, 318, 320, 396, 397, 484, 493, 540, 540, 543, 552, 577, 579, 583, 609, 610, 638], "ζ = 1/3*": [142, 144, 144, 145, 161, 161, 292, 303, 389, 389, 390, 390, 465, 476, 543, 543, 555, 555, 570, 570, 580, 589, 610, 610], "ζ = 1/2": [101, 102, 158, 158, 165, 167, 289, 290, 303, 306, 429, 431, 482, 494, 512, 534, 538, 546, 551, 557, 608, 614, 620, 651]}, "(0, 0, ζ)": {"ζ = 0": [0, 0, 0, 39, 39, 61, 61, 89, 89, 188, 219, 307, 506, 506, 515, 515, 585, 585, 594, 594, 658, 686, 689, 711], "ζ = 1/8*": [5, 5, 27, 37, 37, 63, 63, 89, 89, 176, 230, 306, 506, 506, 515, 515, 585, 585, 593, 593, 659, 682, 693, 710], "ζ = 1/4*": [11, 11, 32, 32, 53, 68, 68, 87, 87, 154, 247, 300, 507, 507, 513, 513, 586, 586, 592, 592, 661, 677, 697, 709], "ζ = 3/8*": [16, 16, 27, 27, 73, 73, 79, 83, 83, 130, 264, 291, 508, 508, 512, 512, 588, 588, 591, 591, 664, 673, 701, 707], "ζ = 1/2": [22, 22, 22, 22, 79, 79, 79, 79, 105, 105, 279, 279, 510, 510, 510, 510, 589, 589, 589, 589, 668, 668, 704, 704]}}, "density_of_states": {"bin_width_cm-1": 40, "percent_of_modes": [0, 2, 9, 12, 5, 2, 4, 8, 2, 2, 3, 1, 10, 14, 8, 11, 6, 1]}, "mean_frequency_cm-1": 390, "mean_frequency_by_element_cm-1": {"Ag": 141, "Co": 352, "O": 533}, "debye_temperature_of_the_mean_frequency_K": 747, "widest_gap_cm-1": 34, "branch_groups": [{"branches": 12, "range_cm-1": [0, 431], "kinetic_energy_percent": {"Ag": 49, "Co": 38, "O": 12}}, {"branches": 12, "range_cm-1": [465, 711], "kinetic_energy_percent": {"O": 88, "Co": 12}}], "zero_point_energy_meV_per_atom": 72.4, "vibrational_free_energy_meV_per_atom": {"50 K": 72, "100 K": 71, "200 K": 63, "298 K": 48, "600 K": -33, "1000 K": -195}, "vibrational_entropy_J_per_K_mol_atoms": {"50 K": 1.2, "100 K": 4.5, "200 K": 11.5, "298 K": 17.9, "600 K": 32.5, "1000 K": 44.5}, "isochoric_heat_capacity_J_per_K_mol_atoms": {"50 K": 2.8, "100 K": 7.0, "200 K": 13.8, "298 K": 18.2, "600 K": 22.8, "1000 K": 24.1}, "isochoric_specific_heat_at_298_K_J_per_g_K": 0.366, "mean_on_site_force_constant_N_per_m": {"Ag": 158, "Co": 501, "O": 281}, "rms_displacement_along_one_axis_at_298_K_Å": {"Ag": 0.075, "Co": 0.054, "O": 0.066}, "rms_displacement_along_one_axis_at_0_K_Å": {"Ag": 0.036, "Co": 0.032, "O": 0.048}, "rms_displacement_by_axis_at_298_K_Å": {"Ag": {"c": 0.065, "perpendicular to c": 0.08}, "Co": {"c": 0.058, "perpendicular to c": 0.052}, "O": {"c": 0.066, "perpendicular to c": 0.066}}}, "ground_state": {"method": "r²SCAN+U", "program": "dft", "energy_above_hull_meV_per_atom": 0, "magnetic_order": "none"}, "notes_on_the_results": {"notes": ["The zone's boundary is listed only where a wave doubles the cell. The softest mode there has 43% of its kinetic energy on Ag, 37% on Co and 20% on O, and moves the atoms mostly perpendicular to c."]}, "run_times": {"this_property": ["r²SCAN+U single point (8 atoms, 576 k-points): 21 s on 4 vCPUs (AMD EPYC).", "r²SCAN+U single point, 35 runs: from 16 s (8 atoms, 576 k-points) to 2.8 min (32 atoms, 144 k-points) on 16 vCPUs, summing to 28 min.", "r²SCAN+U DFPT permittivity and Born charges with their ground state (8 atoms, 300 k-points, 400-point k-mesh for the field's response in a reduced basis, 784-point k-mesh for the sum of the electric susceptibility): 71 s on 16 vCPUs (AMD EPYC).", "phonopy, phonon spectrum and thermal properties from given force constants (8 atoms): 3 s on 4 vCPUs (AMD EPYC).", "phonopy, phonon density of states from given force constants (8 atoms): 3 s on 4 vCPUs (AMD EPYC).", "phonopy, phonon dispersion from given force constants (8 atoms): 2 s on 4 vCPUs (AMD EPYC).", "Together these used 7.9 vCPU-hours."]}}